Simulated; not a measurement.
{"formula": "Cr2SiO4", "space_group": "Fddd", "property": "relaxed structure and ground state", "method": {"name": "PBE", "program": "dft", "in_general": "The crystal is relaxed with density functional theory in a plane-wave PAW code, using PBE, a GGA functional, with spin. DFT starts from a learned potential's guess (PET-MAD or PET-OMat) where that lies near the starting structure, and from the starting structure too where the guess goes far. A few collinear magnetic orders are tried wherever a moment survives, and the relaxation keeps the starting symmetry unless such an order lowers it. All this is at 0 K, for perfectly ordered crystals, without zero-point energy, spin–orbit coupling, a Hubbard U or long-range dispersion forces."}, "values": {"volume_Å3_per_atom": 11.3, "density_g_per_cm3": 4.12, "formation_energy_eV_per_atom": -1.942, "band_gap_eV": 1.73, "least_direct_gap_eV": 1.77, "magnetic_order": "antiferromagnetic", "net_spin_moment_μB_per_formula_unit": 0.0, "largest_atomic_spin_moment_μB": 2.63}, "structure": {"origin_choice": 2, "cell": {"a": 5.746, "b": 9.973, "c": 11.039}, "sites": [["Cr", "16f", 0.125, 0.5034, 0.125], ["Si", "8a", 0.125, 0.125, 0.125], ["O", "32h", 0.0472, 0.2732, 0.451]], "relaxed_in": "PBE", "starting_structure": "a measured one from the Crystallography Open Database", "before_relaxation": {"space_group": "Fddd", "origin_choice": 2, "cell": {"a": 5.701, "b": 9.585, "c": 11.165}, "sites": [["Cr", "16f", 0.125, 0.4815, 0.125], ["Si", "8a", 0.125, 0.125, 0.125], ["O", "32h", 0.0434, 0.2696, 0.4516]]}}, "measured": ["Measured at an unlisted temperature: a = 5.701 Å, b = 9.585 Å and c = 11.165 Å (Miletich et al., Physics and Chemistry of Minerals, 1999; COD 9006641). The relaxed volume is 3.7% larger. In the measured cell, the relaxed fractional coordinates put every atom within 0.21 Å of its measured place."], "notes_on_the_results": {"notes": ["Relaxed Cr₂SiO₄: space group Fddd, 14 atoms in the primitive cell, 11.30 Å³ per atom, 4.12 g/cm³", "Neighbours: Cr has 4 O (2 at 1.99 and 2 at 2.07 Å) and 1 Cr at 2.43 Å [CrO₄, with angles of 80, 101, 165 and 169°]. Si has 4 O at 1.65 Å [SiO₄ tetrahedron, angles 104 to 119°]. O has 1 Si at 1.65 Å and 2 Cr at 1.99 and 2.07 Å. The shortest Cr–Si distance is 3.12 Å and Si–Si 3.99 Å.", "Formation energy: −1.942 eV per atom, from antiferromagnetic bcc Cr (space group Im-3m), Si (space group Fd-3m) and O₂ molecules.", "Magnetism: antiferromagnetic, with no net moment. Spins are opposed in all of the Cr–Cr pairs at 2.43 Å and in all at 3.11 Å. The spins form alternating (011) layers, 1.9 Å apart. The moments within atomic spheres, whose radii are about 0.4 of each atom's shortest bond and so grow with it, are Cr ±2.63 μB.", "This is the lowest state found from 20 collinear starts. On one structure close to the final one, rougher runs with fewer k-points give the states these energies in meV per Cr, by the share of Cr–Cr pairs that are opposed: this order (all at 2.43 Å and all at 3.11 Å), −434; all at 2.43 Å and 3/4 at 3.11 Å, −427; all at 2.43 Å and half at 3.11 Å, −420; all at 2.43 Å and 1/4 at 3.11 Å, −416; parallel, 0. With each relaxed and with the full k-points, this state lies 308 meV per Cr below parallel spins. The list leaves out further states, from −411 up.", "Band gap (PBE): 1.73 eV, indirect, from Γ to a point near k = (0.34, 0.46, 0.61). The least direct gap is 1.77 eV, at Γ. Here k is in the reciprocal axes of the conventional cell."]}, "run_times": {"this_calculation": ["PBE single point, 22 runs: from 4 s (14 atoms, 96 k-points, light settings) to 42 s (28 atoms, 48 k-points, spin-polarised, light settings) on 4 vCPUs, summing to 6.9 min.", "PBE single point, 6 runs (28 atoms, spin-polarised): from 8 s (54 k-points, light settings) to 16 s (96 k-points, light settings) on 16 vCPUs, summing to 72 s.", "PBE relaxation, 3 runs (spin-polarised): from 9 s (28 atoms, 32 k-points, 9 steps) to 32 s (28 atoms, 32 k-points, 8 steps) on 16 vCPUs, summing to 56 s.", "PBE relaxation (14 atoms, 4×4×4 k-mesh, spin-polarised, 9 steps): 19 s on 4 vCPUs (AMD EPYC).", "PBE single point with band energies (14 atoms, 256 k-points, bands at 88 k-points, spin-polarised): 11 s on 16 vCPUs (AMD EPYC).", "PBE single point with band energies, 2 runs (14 atoms, 256 k-points, spin-polarised): 20 s (bands at 29 k-points) and 30 s (bands at 17 k-points) on 4 vCPUs.", "Together these used 69 vCPU-minutes."]}}